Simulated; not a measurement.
{"material": "amorphous Hf₀.₇Sm₀.₃O₁.₈₅ on GaN", "family": "amorphous insulators on GaN and silicon carbide", "design": {"channel": "GaN", "host": "Hf", "guest": "Sm", "share": 0.3, "nitrogen": 0}, "what": "one periodic stack of amorphous Hf₀.₇Sm₀.₃O₁.₈₅ and GaN(0001), with two interfaces", "formula": "Ga120Hf24Sm10H18N120O72", "method": "Quenched from the melt with the learned potential PET-MAD, and partly relaxed in r²SCAN (our DFT code) with the channel's inner planes held. The barriers use this stack's line-up, HSE06 edges for the channel, and dielectric-dependent PBE0 edges for the vibrating glass. The channel is two mirrored halves, whose backs are capped with hydrogen and face each other across a gap.", "check_against_measurements": {"summary": "Barriers for holes were compared with 18 photoemission values from three groups, mostly of simple oxides on GaN. A change of insulator within one group's values was 0.63 eV off, against 1.03 eV for predicting no change, but among the metal oxides alone it was hardly better than predicting no change. Barriers for electrons failed the same check (1.6 eV off, no better than no change), and oxynitrides, the interface's own dipole and the other properties are unchecked.", "properties": {"barrier for holes": {"bar": "missed, with an error in a change of 0.63 eV, where 0.5 was allowed and predicting no change gives 1.03", "least_change_taken_as_resolved": "0.65 eV"}}, "failed": {"barrier for electrons": "an error in a change of 1.63 eV, against a bar of 0.50 and 1.60 for predicting no change"}}, "known_limit": "Against 12 measured cases on GaN and SiC, ten of this method's conduction edges were within about 0.8 eV, as often high as low. MgO's was about 3 eV too low, and that of an oxide of Al and Ti 1.5 eV too high. So a change in the barrier for electrons between insulators was no better than predicting none. Where our DFT code holds a lanthanide's 4f shell in the core, it uses pslibrary's PAW files with an added f projector. That projector was set by agreement with VASP, so a repeat in VASP isn't wholly independent.", "caveats": ["The learned potential treated Sm as Y. DFT has Sm with its 4f shell in the core, so the edges leave out any 4f levels.", "By our own rule, a cell is partly crystallised if its cations' strongest Bragg peak is over half a perfect crystal's. Glassy ones have 0.15 to 0.4 of it, and some lie between.", "The hybrid's gaps of these glasses can miss those of real films by about 2 eV either way. Silica's is 9.9 eV against a measured 8.9 (Afanas'ev and Stesmans, 2000), and MgO's barriers on GaN are 2.3 eV for holes and 0.1 for electrons, against a measured 1.2 and 2.8 (Supardan and colleagues, 2019)."], "against_photoemission": "This very pair wasn't compared. In the check's HfO₂ on GaN, the barrier for holes is 0.31 eV above the median of 2 series of measurements (whose values span 1.3 eV). This design may miss by another amount.", "quench_ps": 13.8, "partly_crystallised": false, "strongest_bragg_peak_of_the_cations": 0.333, "barriers_ev": {"electrons": 1.91, "holes": 0.976}, "r2scan_gap_at_one_k_point_ev": 2.323, "largest_force_left_ev_angstrom": 0.128, "structure_from_learned_potential": {"lattice_angstrom": [[9.567, 5.524, 0.0], [-9.567, 5.524, 0.0], [0.0, 0.0, 44.593]], "sites_fractional": [["Ga", 0.0014, 0.5013, 0.6288], ["Ga", 0.1687, 0.8367, 0.6282], ["Ga", 0.0109, 0.0055, 0.6256], ["Ga", 0.1715, 0.3364, 0.6284], ["Ga", 0.3393, 0.6716, 0.628], ["Ga", 0.3389, 0.1713, 0.6299], ["Ga", 0.5073, 0.5077, 0.6314], ["Ga", 0.6663, 0.8339, 0.6264], ["Ga", 0.5028, 0.0042, 0.6282], ["Ga", 0.6722, 0.3355, 0.6307], ["Ga", 0.8358, 0.6682, 0.6278], ["Ga", 0.836, 0.1682, 0.6303], ["N", 0.1698, 0.6689, 0.6153], ["N", 0.3342, 0.0035, 0.6145], ["N", 0.1756, 0.1741, 0.6136], ["N", 0.3403, 0.5053, 0.615], ["N", 0.5016, 0.8368, 0.6136], ["N", 0.5061, 0.3393, 0.6167], ["N", 0.6698, 0.6686, 0.6141], ["N", 0.8379, 0.0026, 0.6153], ["N", 0.6707, 0.1686, 0.6149], ["N", 0.8362, 0.5008, 0.6143], ["N", 0.0034, 0.8346, 0.6135], ["N", 0.002, 0.3344, 0.6151], ["Ga", 0.167, 0.6667, 0.571], ["Ga", 0.3333, 0.0008, 0.5709], ["Ga", 0.1688, 0.1684, 0.5704], ["Ga", 0.3349, 0.5008, 0.5712], ["Ga", 0.4997, 0.8339, 0.5702], ["Ga", 0.5011, 0.3345, 0.5721], ["Ga", 0.6666, 0.666, 0.5707], ["Ga", 0.8339, 0.001, 0.5709], ["Ga", 0.6675, 0.1673, 0.5712], ["Ga", 0.8334, 0.4993, 0.5709], ["Ga", 0.0004, 0.8328, 0.5702], ["Ga", 1.0, 0.3331, 0.5712], ["N", 0.0, 0.5, 0.5566], ["N", 0.1667, 0.8333, 0.5566], ["N", 0.0, 0.0, 0.5566], ["N", 0.1667, 0.3333, 0.5566], ["N", 0.3333, 0.6667, 0.5566], ["N", 0.3333, 0.1667, 0.5566], ["N", 0.5, 0.5, 0.5566], ["N", 0.6667, 0.8333, 0.5566], ["N", 0.5, 0.0, 0.5566], ["N", 0.6667, 0.3333, 0.5566], ["N", 0.8333, 0.6667, 0.5566], ["N", 0.8333, 0.1667, 0.5566], ["Ga", 0.0, 0.5, 0.5127], ["Ga", 0.1667, 0.8333, 0.5127], ["Ga", 0.0, 0.0, 0.5127], ["Ga", 0.1667, 0.3333, 0.5127], ["Ga", 0.3333, 0.6667, 0.5127], ["Ga", 0.3333, 0.1667, 0.5127], ["Ga", 0.5, 0.5, 0.5127], ["Ga", 0.6667, 0.8333, 0.5127], ["Ga", 0.5, 0.0, 0.5127], ["Ga", 0.6667, 0.3333, 0.5127], ["Ga", 0.8333, 0.6667, 0.5127], ["Ga", 0.8333, 0.1667, 0.5127], ["N", 0.1667, 0.6667, 0.4984], ["N", 0.3333, 1.0, 0.4984], ["N", 0.1667, 0.1667, 0.4984], ["N", 0.3333, 0.5, 0.4984], ["N", 0.5, 0.8333, 0.4984], ["N", 0.5, 0.3333, 0.4984], ["N", 0.6667, 0.6667, 0.4984], ["N", 0.8333, 1.0, 0.4984], ["N", 0.6667, 0.1667, 0.4984], ["N", 0.8333, 0.5, 0.4984], ["N", 0.0, 0.8333, 0.4984], ["N", 1.0, 0.3333, 0.4984], ["Ga", 0.1667, 0.6667, 0.4545], ["Ga", 0.3333, 1.0, 0.4545], ["Ga", 0.1667, 0.1667, 0.4545], ["Ga", 0.3333, 0.5, 0.4545], ["Ga", 0.5, 0.8333, 0.4545], ["Ga", 0.5, 0.3333, 0.4545], ["Ga", 0.6667, 0.6667, 0.4545], ["Ga", 0.8333, 1.0, 0.4545], ["Ga", 0.6667, 0.1667, 0.4545], ["Ga", 0.8333, 0.5, 0.4545], ["Ga", 0.0, 0.8333, 0.4545], ["Ga", 1.0, 0.3333, 0.4545], ["N", 0.0, 0.5, 0.4401], ["N", 0.1667, 0.8333, 0.4401], ["N", 0.0, 0.0, 0.4401], ["N", 0.1667, 0.3333, 0.4401], ["N", 0.3333, 0.6667, 0.4401], ["N", 0.3333, 0.1667, 0.4401], ["N", 0.5, 0.5, 0.4401], ["N", 0.6667, 0.8333, 0.4401], ["N", 0.5, 0.0, 0.4401], ["N", 0.6667, 0.3333, 0.4401], ["N", 0.8333, 0.6667, 0.4401], ["N", 0.8333, 0.1667, 0.4401], ["Ga", 0.0, 0.5, 0.3962], ["Ga", 0.1667, 0.8333, 0.3962], ["Ga", 0.0, 0.0, 0.3962], ["Ga", 0.1667, 0.3333, 0.3962], ["Ga", 0.3333, 0.6667, 0.3962], ["Ga", 0.3333, 0.1667, 0.3962], ["Ga", 0.5, 0.5, 0.3962], ["Ga", 0.6667, 0.8333, 0.3962], ["Ga", 0.5, 0.0, 0.3962], ["Ga", 0.6667, 0.3333, 0.3962], ["Ga", 0.8333, 0.6667, 0.3962], ["Ga", 0.8333, 0.1667, 0.3962], ["N", 0.1667, 0.6667, 0.3819], ["N", 0.3333, 1.0, 0.3819], ["N", 0.1667, 0.1667, 0.3819], ["N", 0.3333, 0.5, 0.3819], ["N", 0.5, 0.8333, 0.3819], ["N", 0.5, 0.3333, 0.3819], ["N", 0.6667, 0.6667, 0.3819], ["N", 0.8333, 1.0, 0.3819], ["N", 0.6667, 0.1667, 0.3819], ["N", 0.8333, 0.5, 0.3819], ["N", 0.0, 0.8333, 0.3819], ["N", 1.0, 0.3333, 0.3819], ["H", 0.3333, 1.0, 0.359], ["H", 0.1667, 0.1667, 0.359], ["H", 0.3333, 0.5, 0.359], ["H", 0.5, 0.8333, 0.359], ["H", 0.6667, 0.6667, 0.359], ["H", 0.6667, 0.1667, 0.359], ["H", 0.8333, 0.5, 0.359], ["H", 0.0, 0.8333, 0.359], ["H", 1.0, 0.3333, 0.359], ["Ga", 0.9992, 0.5006, 0.9998], ["Ga", 0.1673, 0.836, 1.0], ["Ga", 0.9946, 0.0002, 0.9981], ["Ga", 0.1637, 0.3305, 0.9976], ["Ga", 0.328, 0.6621, 0.9997], ["Ga", 0.3301, 0.1637, 0.9999], ["Ga", 0.4936, 0.4946, 0.0055], ["Ga", 0.6651, 0.8299, 0.0042], ["Ga", 0.4974, 0.9987, 0.9978], ["Ga", 0.6651, 0.3329, 0.0005], ["Ga", 0.8318, 0.6658, 0.0008], ["Ga", 0.8276, 0.1652, 0.9997], ["N", 0.1651, 0.668, 0.0142], ["N", 0.3324, 0.9996, 0.0143], ["N", 0.1638, 0.1655, 0.0132], ["N", 0.3244, 0.4955, 0.0156], ["N", 0.495, 0.8311, 0.014], ["N", 0.4971, 0.3274, 0.0155], ["N", 0.665, 0.6618, 0.0164], ["N", 0.8313, 0.0014, 0.015], ["N", 0.6621, 0.1647, 0.0141], ["N", 0.8322, 0.4976, 0.0146], ["N", 0.9999, 0.837, 0.0139], ["N", 0.997, 0.3315, 0.0129], ["Ga", 0.1666, 0.6671, 0.058], ["Ga", 0.3337, 0.0001, 0.0579], ["Ga", 0.1664, 0.1668, 0.0574], ["Ga", 0.3307, 0.4991, 0.0588], ["Ga", 0.4983, 0.8333, 0.058], ["Ga", 0.4998, 0.3313, 0.0589], ["Ga", 0.6673, 0.6662, 0.0595], ["Ga", 0.8345, 0.0012, 0.0585], ["Ga", 0.6659, 0.1659, 0.0579], ["Ga", 0.8333, 0.4995, 0.0582], ["Ga", 0.0006, 0.8347, 0.0578], ["Ga", 1.0, 0.3331, 0.0574], ["N", 0.0, 0.5, 0.0726], ["N", 0.1667, 0.8333, 0.0726], ["N", 0.0, 0.0, 0.0726], ["N", 0.1667, 0.3333, 0.0726], ["N", 0.3333, 0.6667, 0.0726], ["N", 0.3333, 0.1667, 0.0726], ["N", 0.5, 0.5, 0.0726], ["N", 0.6667, 0.8333, 0.0726], ["N", 0.5, 0.0, 0.0726], ["N", 0.6667, 0.3333, 0.0726], ["N", 0.8333, 0.6667, 0.0726], ["N", 0.8333, 0.1667, 0.0726], ["Ga", 0.0, 0.5, 0.1165], ["Ga", 0.1667, 0.8333, 0.1165], ["Ga", 0.0, 0.0, 0.1165], ["Ga", 0.1667, 0.3333, 0.1165], ["Ga", 0.3333, 0.6667, 0.1165], ["Ga", 0.3333, 0.1667, 0.1165], ["Ga", 0.5, 0.5, 0.1165], ["Ga", 0.6667, 0.8333, 0.1165], ["Ga", 0.5, 0.0, 0.1165], ["Ga", 0.6667, 0.3333, 0.1165], ["Ga", 0.8333, 0.6667, 0.1165], ["Ga", 0.8333, 0.1667, 0.1165], ["N", 0.1667, 0.6667, 0.1308], ["N", 0.3333, 1.0, 0.1308], ["N", 0.1667, 0.1667, 0.1308], ["N", 0.3333, 0.5, 0.1308], ["N", 0.5, 0.8333, 0.1308], ["N", 0.5, 0.3333, 0.1308], ["N", 0.6667, 0.6667, 0.1308], ["N", 0.8333, 1.0, 0.1308], ["N", 0.6667, 0.1667, 0.1308], ["N", 0.8333, 0.5, 0.1308], ["N", 0.0, 0.8333, 0.1308], ["N", 1.0, 0.3333, 0.1308], ["Ga", 0.1667, 0.6667, 0.1747], ["Ga", 0.3333, 1.0, 0.1747], ["Ga", 0.1667, 0.1667, 0.1747], ["Ga", 0.3333, 0.5, 0.1747], ["Ga", 0.5, 0.8333, 0.1747], ["Ga", 0.5, 0.3333, 0.1747], ["Ga", 0.6667, 0.6667, 0.1747], ["Ga", 0.8333, 1.0, 0.1747], ["Ga", 0.6667, 0.1667, 0.1747], ["Ga", 0.8333, 0.5, 0.1747], ["Ga", 0.0, 0.8333, 0.1747], ["Ga", 1.0, 0.3333, 0.1747], ["N", 0.0, 0.5, 0.1891], ["N", 0.1667, 0.8333, 0.1891], ["N", 0.0, 0.0, 0.1891], ["N", 0.1667, 0.3333, 0.1891], ["N", 0.3333, 0.6667, 0.1891], ["N", 0.3333, 0.1667, 0.1891], ["N", 0.5, 0.5, 0.1891], ["N", 0.6667, 0.8333, 0.1891], ["N", 0.5, 0.0, 0.1891], ["N", 0.6667, 0.3333, 0.1891], ["N", 0.8333, 0.6667, 0.1891], ["N", 0.8333, 0.1667, 0.1891], ["Ga", 0.0, 0.5, 0.233], ["Ga", 0.1667, 0.8333, 0.233], ["Ga", 0.0, 0.0, 0.233], ["Ga", 0.1667, 0.3333, 0.233], ["Ga", 0.3333, 0.6667, 0.233], ["Ga", 0.3333, 0.1667, 0.233], ["Ga", 0.5, 0.5, 0.233], ["Ga", 0.6667, 0.8333, 0.233], ["Ga", 0.5, 0.0, 0.233], ["Ga", 0.6667, 0.3333, 0.233], ["Ga", 0.8333, 0.6667, 0.233], ["Ga", 0.8333, 0.1667, 0.233], ["N", 0.1667, 0.6667, 0.2473], ["N", 0.3333, 1.0, 0.2473], ["N", 0.1667, 0.1667, 0.2473], ["N", 0.3333, 0.5, 0.2473], ["N", 0.5, 0.8333, 0.2473], ["N", 0.5, 0.3333, 0.2473], ["N", 0.6667, 0.6667, 0.2473], ["N", 0.8333, 1.0, 0.2473], ["N", 0.6667, 0.1667, 0.2473], ["N", 0.8333, 0.5, 0.2473], ["N", 0.0, 0.8333, 0.2473], ["N", 1.0, 0.3333, 0.2473], ["H", 0.3333, 1.0, 0.2702], ["H", 0.1667, 0.1667, 0.2702], ["H", 0.3333, 0.5, 0.2702], ["H", 0.5, 0.8333, 0.2702], ["H", 0.6667, 0.6667, 0.2702], ["H", 0.6667, 0.1667, 0.2702], ["H", 0.8333, 0.5, 0.2702], ["H", 0.0, 0.8333, 0.2702], ["H", 1.0, 0.3333, 0.2702], ["O", 0.3247, 0.63, 0.9585], ["Hf", 0.3399, 0.9981, 0.9283], ["O", 0.054, 0.7969, 0.7736], ["Hf", 0.7757, 0.9842, 0.9341], ["O", 0.539, 0.3608, 0.7417], ["O", 0.4703, 0.4751, 0.9649], ["O", 0.1631, 0.668, 0.7192], ["Hf", 0.3465, 0.8567, 0.6952], ["O", 0.2005, 0.653, 0.7815], ["O", 0.4871, 0.8414, 0.7219], ["Sm", 0.762, 0.8936, 0.83], ["O", 0.5078, 0.1835, 0.9106], ["O", 0.514, 0.435, 0.8601], ["O", 0.056, 0.8892, 0.8342], ["O", 0.1801, 0.8433, 0.9572], ["O", 0.844, 0.1632, 0.6727], ["O", 0.1254, 0.3155, 0.8945], ["Hf", 0.5797, 0.027, 0.8126], ["O", 0.5217, 0.5348, 0.6732], ["Hf", 0.5323, 0.6956, 0.7], ["Hf", 0.1893, 0.5019, 0.6943], ["Hf", 0.9001, 0.1938, 0.8735], ["O", 0.8511, 0.6675, 0.6682], ["O", 0.5974, 0.8244, 0.9134], ["O", 0.3374, 0.1705, 0.6716], ["Sm", 0.9084, 0.8768, 0.7598], ["O", 0.1118, 0.6152, 0.9044], ["Sm", 0.5333, 0.2526, 0.8581], ["Hf", 0.1296, 0.1069, 0.8271], ["O", 0.5176, 0.0157, 0.7686], ["Hf", 0.4916, 0.3458, 0.9358], ["Hf", 0.7208, 0.2487, 0.9249], ["O", 0.991, 0.8541, 0.7151], ["O", 0.8149, 0.5572, 0.8445], ["O", 0.5939, 0.2224, 0.8133], ["Hf", 0.148, 0.4725, 0.9276], ["Hf", 0.0352, 0.524, 0.7564], ["O", 0.8127, 0.7597, 0.8002], ["O", 0.0673, 0.0757, 0.7845], ["O", 0.6704, 0.8126, 0.9636], ["O", 0.6985, 0.8039, 0.7271], ["O", 0.6553, 0.8301, 0.6678], ["Sm", 0.2785, 0.8685, 0.7701], ["O", 0.902, 0.6622, 0.8987], ["O", 0.3528, 0.9275, 0.8189], ["O", 0.657, 0.3367, 0.9582], ["Hf", 0.8312, 0.3176, 0.6969], ["O", 0.0095, 0.5043, 0.6714], ["O", 0.9605, 0.0792, 0.8466], ["O", 0.4796, 0.9905, 0.6684], ["O", 0.975, 0.0206, 0.9575], ["O", 0.9345, 0.0641, 0.9046], ["Hf", 0.3214, 0.4126, 0.8713], ["O", 0.9782, 0.383, 0.8505], ["O", 0.3555, 0.5225, 0.7186], ["O", 0.0942, 0.6736, 0.8422], ["O", 0.3289, 0.1647, 0.9574], ["Sm", 0.1583, 0.5054, 0.8208], ["O", 0.6838, 0.7442, 0.8653], ["O", 0.2956, 0.966, 0.7235], ["Hf", 0.9422, 0.5157, 0.8751], ["O", 0.9239, 0.355, 0.909], ["Sm", 0.8517, 0.9666, 0.6899], ["O", 0.1724, 0.0034, 0.9098], ["O", 0.0235, 0.5229, 0.9582], ["O", 0.8819, 0.5095, 0.7843], ["O", 0.741, 0.1083, 0.843], ["Sm", 0.6691, 0.3223, 0.7672], ["Sm", 0.0719, 0.2315, 0.7524], ["O", 0.165, 0.8334, 0.6712], ["O", 0.7267, 0.3827, 0.8888], ["O", 0.8823, 0.0592, 0.7347], ["O", 0.1883, 0.3602, 0.669], ["Hf", 0.6646, 0.9927, 0.7453], ["O", 0.877, 0.5024, 0.7233], ["O", 0.2988, 0.1099, 0.8491], ["O", 0.3472, 0.8979, 0.8886], ["O", 0.0516, 0.3782, 0.7806], ["O", 0.3503, 0.5628, 0.9066], ["O", 0.4823, 0.0027, 0.957], ["O", 0.6981, 0.3299, 0.671], ["Hf", 0.1803, 0.027, 0.6976], ["O", 0.0319, 0.3786, 0.7225], ["O", 0.8607, 0.6676, 0.961], ["O", 0.7912, 0.1491, 0.9581], ["Hf", 0.7062, 0.5917, 0.8781], ["O", 0.3325, 0.5796, 0.8504], ["Sm", 0.4157, 0.3526, 0.7055], ["Hf", 0.2275, 0.8969, 0.8529], ["Hf", 0.9829, 0.6755, 0.6969], ["O", 0.217, 0.3157, 0.833], ["O", 0.7279, 0.1981, 0.7334], ["Hf", 0.0116, 0.6841, 0.937], ["O", 0.2036, 0.1832, 0.7229], ["O", 0.0381, 0.0171, 0.6666], ["O", 0.3338, 0.2948, 0.9074], ["O", 0.3462, 0.6828, 0.6716], ["O", 0.7194, 0.9795, 0.7864], ["O", 0.7198, 0.0934, 0.9022], ["O", 0.595, 0.5457, 0.9169], ["Hf", 0.1275, 0.1485, 0.9248], ["Hf", 0.506, 0.6509, 0.9395], ["O", 0.1477, 0.3199, 0.9554], ["Sm", 0.4588, 0.7717, 0.8754], ["Hf", 0.9429, 0.6878, 0.8114], ["O", 0.5427, 0.8509, 0.8326]]}, "structure_after_r2scan": {"lattice_angstrom": [[9.567, 5.524, 0.0], [-9.567, 5.524, 0.0], [0.0, 0.0, 44.593]], "sites_fractional": [["Ga", 0.0015, 0.5018, 0.6286], ["Ga", 0.169, 0.8367, 0.6278], ["Ga", 0.0116, 0.0053, 0.6249], ["Ga", 0.1713, 0.337, 0.6282], ["Ga", 0.3387, 0.6714, 0.628], ["Ga", 0.3385, 0.1707, 0.6292], ["Ga", 0.5071, 0.5086, 0.6308], ["Ga", 0.6648, 0.8335, 0.6262], ["Ga", 0.5028, 0.0043, 0.6282], ["Ga", 0.6712, 0.3361, 0.6309], ["Ga", 0.8358, 0.6683, 0.6275], ["Ga", 0.8366, 0.171, 0.6295], ["N", 0.1698, 0.6689, 0.615], ["N", 0.3347, 0.0033, 0.6141], ["N", 0.1758, 0.1749, 0.6132], ["N", 0.3402, 0.5059, 0.6148], ["N", 0.5007, 0.8368, 0.6133], ["N", 0.5058, 0.3399, 0.6164], ["N", 0.6703, 0.6697, 0.6139], ["N", 0.8378, 0.0031, 0.6154], ["N", 0.6703, 0.1698, 0.6149], ["N", 0.8357, 0.5006, 0.6143], ["N", 0.0036, 0.8342, 0.6131], ["N", 0.0027, 0.3358, 0.6146], ["Ga", 0.1669, 0.6667, 0.571], ["Ga", 0.3334, 0.0007, 0.5708], ["Ga", 0.1691, 0.1688, 0.5702], ["Ga", 0.3349, 0.5009, 0.5711], ["Ga", 0.4994, 0.8338, 0.5702], ["Ga", 0.5013, 0.3347, 0.572], ["Ga", 0.6667, 0.6661, 0.5706], ["Ga", 0.8337, 0.001, 0.5709], ["Ga", 0.6672, 0.1675, 0.5713], ["Ga", 0.8332, 0.4993, 0.571], ["Ga", 0.0003, 0.8326, 0.57], ["Ga", 0.0002, 0.3336, 0.571], ["N", 0.0, 0.5, 0.5566], ["N", 0.1667, 0.8333, 0.5566], ["N", 0.0, 0.0, 0.5566], ["N", 0.1667, 0.3333, 0.5566], ["N", 0.3333, 0.6667, 0.5566], ["N", 0.3333, 0.1667, 0.5566], ["N", 0.5, 0.5, 0.5566], ["N", 0.6667, 0.8333, 0.5566], ["N", 0.5, 0.0, 0.5566], ["N", 0.6667, 0.3333, 0.5566], ["N", 0.8333, 0.6667, 0.5566], ["N", 0.8333, 0.1667, 0.5566], ["Ga", 0.0, 0.5, 0.5127], ["Ga", 0.1667, 0.8333, 0.5127], ["Ga", 0.0, 0.0, 0.5127], ["Ga", 0.1667, 0.3333, 0.5127], ["Ga", 0.3333, 0.6667, 0.5127], ["Ga", 0.3333, 0.1667, 0.5127], ["Ga", 0.5, 0.5, 0.5127], ["Ga", 0.6667, 0.8333, 0.5127], ["Ga", 0.5, 0.0, 0.5127], ["Ga", 0.6667, 0.3333, 0.5127], ["Ga", 0.8333, 0.6667, 0.5127], ["Ga", 0.8333, 0.1667, 0.5127], ["N", 0.1667, 0.6667, 0.4984], ["N", 0.3333, 1.0, 0.4984], ["N", 0.1667, 0.1667, 0.4984], ["N", 0.3333, 0.5, 0.4984], ["N", 0.5, 0.8333, 0.4984], ["N", 0.5, 0.3333, 0.4984], ["N", 0.6667, 0.6667, 0.4984], ["N", 0.8333, 1.0, 0.4984], ["N", 0.6667, 0.1667, 0.4984], ["N", 0.8333, 0.5, 0.4984], ["N", 0.0, 0.8333, 0.4984], ["N", 1.0, 0.3333, 0.4984], ["Ga", 0.1667, 0.6667, 0.4545], ["Ga", 0.3333, 1.0, 0.4545], ["Ga", 0.1667, 0.1667, 0.4545], ["Ga", 0.3333, 0.5, 0.4545], ["Ga", 0.5, 0.8333, 0.4545], ["Ga", 0.5, 0.3333, 0.4545], ["Ga", 0.6667, 0.6667, 0.4545], ["Ga", 0.8333, 1.0, 0.4545], ["Ga", 0.6667, 0.1667, 0.4545], ["Ga", 0.8333, 0.5, 0.4545], ["Ga", 0.0, 0.8333, 0.4545], ["Ga", 1.0, 0.3333, 0.4545], ["N", 0.0, 0.5, 0.4401], ["N", 0.1667, 0.8333, 0.4401], ["N", 0.0, 0.0, 0.4401], ["N", 0.1667, 0.3333, 0.4401], ["N", 0.3333, 0.6667, 0.4401], ["N", 0.3333, 0.1667, 0.4401], ["N", 0.5, 0.5, 0.4401], ["N", 0.6667, 0.8333, 0.4401], ["N", 0.5, 0.0, 0.4401], ["N", 0.6667, 0.3333, 0.4401], ["N", 0.8333, 0.6667, 0.4401], ["N", 0.8333, 0.1667, 0.4401], ["Ga", 0.0, 0.5, 0.3962], ["Ga", 0.1667, 0.8333, 0.3962], ["Ga", 0.0, 0.0, 0.3962], ["Ga", 0.1667, 0.3333, 0.3962], ["Ga", 0.3333, 0.6667, 0.3962], ["Ga", 0.3333, 0.1667, 0.3962], ["Ga", 0.5, 0.5, 0.3962], ["Ga", 0.6667, 0.8333, 0.3962], ["Ga", 0.5, 0.0, 0.3962], ["Ga", 0.6667, 0.3333, 0.3962], ["Ga", 0.8333, 0.6667, 0.3962], ["Ga", 0.8333, 0.1667, 0.3962], ["N", 0.1667, 0.6667, 0.3819], ["N", 0.3333, 1.0, 0.3819], ["N", 0.1667, 0.1667, 0.3819], ["N", 0.3333, 0.5, 0.3819], ["N", 0.5, 0.8333, 0.3819], ["N", 0.5, 0.3333, 0.3819], ["N", 0.6667, 0.6667, 0.3819], ["N", 0.8333, 1.0, 0.3819], ["N", 0.6667, 0.1667, 0.3819], ["N", 0.8333, 0.5, 0.3819], ["N", 0.0, 0.8333, 0.3819], ["N", 1.0, 0.3333, 0.3819], ["H", 0.3333, 1.0, 0.359], ["H", 0.1667, 0.1667, 0.359], ["H", 0.3333, 0.5, 0.359], ["H", 0.5, 0.8333, 0.359], ["H", 0.6667, 0.6667, 0.359], ["H", 0.6667, 0.1667, 0.359], ["H", 0.8333, 0.5, 0.359], ["H", 0.0, 0.8333, 0.359], ["H", 1.0, 0.3333, 0.359], ["Ga", 0.9984, 0.4991, 0.9999], ["Ga", 0.1661, 0.8335, 0.0006], ["Ga", 0.9936, 0.9986, 0.9989], ["Ga", 0.1632, 0.3292, 0.998], ["Ga", 0.3271, 0.6607, 0.9999], ["Ga", 0.3287, 0.1616, 0.0006], ["Ga", 0.4926, 0.4928, 0.0059], ["Ga", 0.6641, 0.8277, 0.0047], ["Ga", 0.4961, 0.9964, 0.9985], ["Ga", 0.6642, 0.3312, 0.0013], ["Ga", 0.8315, 0.6641, 0.0009], ["Ga", 0.8267, 0.1632, 0.0004], ["N", 0.1642, 0.666, 0.0145], ["N", 0.3313, 0.9978, 0.0147], ["N", 0.163, 0.1644, 0.0137], ["N", 0.3239, 0.4944, 0.0159], ["N", 0.4943, 0.8291, 0.0143], ["N", 0.496, 0.3257, 0.0158], ["N", 0.6646, 0.6596, 0.0165], ["N", 0.83, 0.9994, 0.0154], ["N", 0.6612, 0.163, 0.0146], ["N", 0.8319, 0.4963, 0.0149], ["N", 0.9991, 0.8352, 0.0142], ["N", 0.9965, 0.3303, 0.0132], ["Ga", 0.1665, 0.6668, 0.0581], ["Ga", 0.3334, 0.9998, 0.0581], ["Ga", 0.1661, 0.1668, 0.0576], ["Ga", 0.3305, 0.4991, 0.0588], ["Ga", 0.4981, 0.8331, 0.0581], ["Ga", 0.4996, 0.3311, 0.0591], ["Ga", 0.6675, 0.6659, 0.0595], ["Ga", 0.8341, 0.001, 0.0587], ["Ga", 0.6656, 0.1657, 0.0581], ["Ga", 0.8335, 0.4995, 0.0583], ["Ga", 0.0004, 0.8344, 0.0579], ["Ga", 1.0, 0.3331, 0.0575], ["N", 0.0, 0.5, 0.0726], ["N", 0.1667, 0.8333, 0.0726], ["N", 0.0, 0.0, 0.0726], ["N", 0.1667, 0.3333, 0.0726], ["N", 0.3333, 0.6667, 0.0726], ["N", 0.3333, 0.1667, 0.0726], ["N", 0.5, 0.5, 0.0726], ["N", 0.6667, 0.8333, 0.0726], ["N", 0.5, 0.0, 0.0726], ["N", 0.6667, 0.3333, 0.0726], ["N", 0.8333, 0.6667, 0.0726], ["N", 0.8333, 0.1667, 0.0726], ["Ga", 0.0, 0.5, 0.1165], ["Ga", 0.1667, 0.8333, 0.1165], ["Ga", 0.0, 0.0, 0.1165], ["Ga", 0.1667, 0.3333, 0.1165], ["Ga", 0.3333, 0.6667, 0.1165], ["Ga", 0.3333, 0.1667, 0.1165], ["Ga", 0.5, 0.5, 0.1165], ["Ga", 0.6667, 0.8333, 0.1165], ["Ga", 0.5, 0.0, 0.1165], ["Ga", 0.6667, 0.3333, 0.1165], ["Ga", 0.8333, 0.6667, 0.1165], ["Ga", 0.8333, 0.1667, 0.1165], ["N", 0.1667, 0.6667, 0.1308], ["N", 0.3333, 1.0, 0.1308], ["N", 0.1667, 0.1667, 0.1308], ["N", 0.3333, 0.5, 0.1308], ["N", 0.5, 0.8333, 0.1308], ["N", 0.5, 0.3333, 0.1308], ["N", 0.6667, 0.6667, 0.1308], ["N", 0.8333, 1.0, 0.1308], ["N", 0.6667, 0.1667, 0.1308], ["N", 0.8333, 0.5, 0.1308], ["N", 0.0, 0.8333, 0.1308], ["N", 1.0, 0.3333, 0.1308], ["Ga", 0.1667, 0.6667, 0.1747], ["Ga", 0.3333, 1.0, 0.1747], ["Ga", 0.1667, 0.1667, 0.1747], ["Ga", 0.3333, 0.5, 0.1747], ["Ga", 0.5, 0.8333, 0.1747], ["Ga", 0.5, 0.3333, 0.1747], ["Ga", 0.6667, 0.6667, 0.1747], ["Ga", 0.8333, 1.0, 0.1747], ["Ga", 0.6667, 0.1667, 0.1747], ["Ga", 0.8333, 0.5, 0.1747], ["Ga", 0.0, 0.8333, 0.1747], ["Ga", 1.0, 0.3333, 0.1747], ["N", 0.0, 0.5, 0.1891], ["N", 0.1667, 0.8333, 0.1891], ["N", 0.0, 0.0, 0.1891], ["N", 0.1667, 0.3333, 0.1891], ["N", 0.3333, 0.6667, 0.1891], ["N", 0.3333, 0.1667, 0.1891], ["N", 0.5, 0.5, 0.1891], ["N", 0.6667, 0.8333, 0.1891], ["N", 0.5, 0.0, 0.1891], ["N", 0.6667, 0.3333, 0.1891], ["N", 0.8333, 0.6667, 0.1891], ["N", 0.8333, 0.1667, 0.1891], ["Ga", 0.0, 0.5, 0.233], ["Ga", 0.1667, 0.8333, 0.233], ["Ga", 0.0, 0.0, 0.233], ["Ga", 0.1667, 0.3333, 0.233], ["Ga", 0.3333, 0.6667, 0.233], ["Ga", 0.3333, 0.1667, 0.233], ["Ga", 0.5, 0.5, 0.233], ["Ga", 0.6667, 0.8333, 0.233], ["Ga", 0.5, 0.0, 0.233], ["Ga", 0.6667, 0.3333, 0.233], ["Ga", 0.8333, 0.6667, 0.233], ["Ga", 0.8333, 0.1667, 0.233], ["N", 0.1667, 0.6667, 0.2473], ["N", 0.3333, 1.0, 0.2473], ["N", 0.1667, 0.1667, 0.2473], ["N", 0.3333, 0.5, 0.2473], ["N", 0.5, 0.8333, 0.2473], ["N", 0.5, 0.3333, 0.2473], ["N", 0.6667, 0.6667, 0.2473], ["N", 0.8333, 1.0, 0.2473], ["N", 0.6667, 0.1667, 0.2473], ["N", 0.8333, 0.5, 0.2473], ["N", 0.0, 0.8333, 0.2473], ["N", 1.0, 0.3333, 0.2473], ["H", 0.3333, 1.0, 0.2702], ["H", 0.1667, 0.1667, 0.2702], ["H", 0.3333, 0.5, 0.2702], ["H", 0.5, 0.8333, 0.2702], ["H", 0.6667, 0.6667, 0.2702], ["H", 0.6667, 0.1667, 0.2702], ["H", 0.8333, 0.5, 0.2702], ["H", 0.0, 0.8333, 0.2702], ["H", 1.0, 0.3333, 0.2702], ["O", 0.3227, 0.6262, 0.959], ["Hf", 0.3359, 0.9937, 0.9296], ["O", 0.0432, 0.7685, 0.7722], ["Hf", 0.7712, 0.9776, 0.935], ["O", 0.5302, 0.3541, 0.7448], ["O", 0.4656, 0.4689, 0.9656], ["O", 0.1633, 0.6701, 0.7182], ["Hf", 0.3464, 0.8567, 0.6947], ["O", 0.206, 0.6451, 0.7799], ["O", 0.4823, 0.8399, 0.7226], ["Sm", 0.7635, 0.8808, 0.8304], ["O", 0.5062, 0.1769, 0.9131], ["O", 0.5104, 0.4265, 0.861], ["O", 0.0452, 0.8774, 0.8334], ["O", 0.1794, 0.8379, 0.9582], ["O", 0.8453, 0.1735, 0.6715], ["O", 0.1221, 0.3073, 0.895], ["Hf", 0.5793, 0.0151, 0.8132], ["O", 0.5232, 0.5404, 0.6722], ["Hf", 0.5282, 0.695, 0.6996], ["Hf", 0.1875, 0.5013, 0.6947], ["Hf", 0.8953, 0.1849, 0.8747], ["O", 0.8512, 0.67, 0.6678], ["O", 0.5955, 0.8184, 0.9145], ["O", 0.3384, 0.1649, 0.6704], ["Sm", 0.8982, 0.8637, 0.7591], ["O", 0.1103, 0.6097, 0.9044], ["Sm", 0.5246, 0.2358, 0.8605], ["Hf", 0.1254, 0.0994, 0.8276], ["O", 0.5258, 0.0262, 0.769], ["Hf", 0.4884, 0.34, 0.9366], ["Hf", 0.7198, 0.2442, 0.9265], ["O", 0.9953, 0.8538, 0.7143], ["O", 0.8082, 0.545, 0.8454], ["O", 0.5889, 0.207, 0.8156], ["Hf", 0.1457, 0.4669, 0.9279], ["Hf", 0.0304, 0.5264, 0.7565], ["O", 0.7997, 0.736, 0.7995], ["O", 0.0627, 0.063, 0.7849], ["O", 0.6674, 0.8059, 0.9644], ["O", 0.6943, 0.8021, 0.7264], ["O", 0.6484, 0.8319, 0.6673], ["Sm", 0.2781, 0.864, 0.7697], ["O", 0.9001, 0.6582, 0.8988], ["O", 0.3504, 0.9167, 0.8207], ["O", 0.6533, 0.3316, 0.9595], ["Hf", 0.8285, 0.3217, 0.6967], ["O", 0.0074, 0.5055, 0.6708], ["O", 0.9611, 0.0766, 0.8479], ["O", 0.4827, 0.9898, 0.6683], ["O", 0.972, 0.0173, 0.9585], ["O", 0.9293, 0.0562, 0.9056], ["Hf", 0.3181, 0.4039, 0.8717], ["O", 0.9678, 0.3713, 0.8515], ["O", 0.354, 0.522, 0.7183], ["O", 0.0875, 0.6639, 0.8425], ["O", 0.3252, 0.1594, 0.9583], ["Sm", 0.1537, 0.4983, 0.8211], ["O", 0.6745, 0.7331, 0.8672], ["O", 0.2991, 0.9693, 0.7225], ["Hf", 0.9369, 0.5067, 0.8761], ["O", 0.9223, 0.3483, 0.91], ["Sm", 0.8522, 0.9743, 0.6886], ["O", 0.1614, 0.991, 0.9122], ["O", 0.0212, 0.52, 0.9584], ["O", 0.8766, 0.4971, 0.7857], ["O", 0.7316, 0.0896, 0.8451], ["Sm", 0.6603, 0.3032, 0.7692], ["Sm", 0.0757, 0.2312, 0.7533], ["O", 0.1663, 0.8325, 0.6704], ["O", 0.724, 0.3791, 0.8914], ["O", 0.8797, 0.0586, 0.735], ["O", 0.1841, 0.361, 0.6685], ["Hf", 0.6636, 0.9906, 0.745], ["O", 0.8747, 0.5054, 0.7229], ["O", 0.2858, 0.0957, 0.85], ["O", 0.3402, 0.8986, 0.889], ["O", 0.037, 0.3739, 0.7801], ["O", 0.3471, 0.552, 0.9076], ["O", 0.478, 0.9944, 0.9579], ["O", 0.6906, 0.3337, 0.6716], ["Hf", 0.1812, 0.0256, 0.6967], ["O", 0.0279, 0.3806, 0.7221], ["O", 0.8618, 0.6647, 0.9612], ["O", 0.7887, 0.1439, 0.9592], ["Hf", 0.7011, 0.5822, 0.8791], ["O", 0.3318, 0.5704, 0.8514], ["Sm", 0.4254, 0.3511, 0.7047], ["Hf", 0.2169, 0.8848, 0.8532], ["Hf", 0.9839, 0.6758, 0.6962], ["O", 0.2152, 0.3077, 0.8329], ["O", 0.7257, 0.1926, 0.7312], ["Hf", 0.0118, 0.683, 0.9368], ["O", 0.2044, 0.1821, 0.7212], ["O", 0.0413, 0.0155, 0.6653], ["O", 0.3304, 0.2832, 0.9077], ["O", 0.3432, 0.6817, 0.6712], ["O", 0.7194, 0.9748, 0.7859], ["O", 0.7149, 0.0879, 0.9035], ["O", 0.5919, 0.5381, 0.9179], ["Hf", 0.1227, 0.1418, 0.9256], ["Hf", 0.5029, 0.6442, 0.9399], ["O", 0.1458, 0.3159, 0.956], ["Sm", 0.456, 0.7706, 0.8754], ["Hf", 0.9319, 0.672, 0.8119], ["O", 0.5384, 0.833, 0.8301]]}, "definitions": "The barrier for holes is the channel's valence edge less the insulator's, and that for electrons is the insulator's conduction edge less the channel's. By our own rule, the glass's valence edge passes over one filled level for every 20 anions, which in oxides usually puts it 0.2 to 0.7 eV under the highest, and with nitrogen can put it further. Its conduction edge passes over up to as many empty levels that are spread over fewer than ten atoms.", "run_times": ["r²SCAN and HSE06 on the channel's crystal in our DFT code (4 atoms): 11 s on 16 vCPUs (Intel Xeon).", "melt, quench and vibrations of the glass with PET-MAD, 6 runs (97 atoms): 1,700 to 1,896 s each on 4 vCPUs (AMD EPYC).", "r²SCAN relaxation of the glass in our DFT code, 6 runs (97 atoms): 146 to 876 s each on 16 vCPUs (AMD EPYC, Intel Xeon).", "levels of the glass in our DFT code, once with HSE06 and twice with dielectric-dependent PBE0, 6 runs (97 atoms): 410 to 712 s each on 16 vCPUs (AMD EPYC, Intel Xeon).", "melt and quench of the insulator on the channel with PET-MAD, 10 runs (274 atoms): 777 to 2,277 s each on 16 vCPUs (AMD EPYC, Intel Xeon).", "r²SCAN relaxation of the stack in our DFT code, 10 runs (364 atoms): 471 to 850 s each on 16 vCPUs (AMD EPYC, Intel Xeon)."]}